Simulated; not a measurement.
{"material": "amorphous Ge₂₇Te₃₈S₃₅", "family": "selector and phase-change alloys", "design": {"base": "Te", "second": "Ge", "second_percent": 27, "third": "S", "third_percent": 35, "fourth": null, "fourth_percent": 0}, "nominal_atomic_percent": {"Ge": 27.0, "S": 35.0, "Te": 38.0}, "method": "One cell of this glass, which learned potentials quenched from the melt and DFT then relaxed. One cell's values scatter about the glass's. The melts were cooled under a load, which was chosen to bring six trial glasses near their measured densities. So fast a quench leaves more disorder than a real glass has, and the composition may really crystallise or unmix. VASP then calculated the cells in r²SCAN+rVV10 at one k-point, without spin. A cell counts as relaxed if no force is over 0.15 eV/Å. A learned potential proposes how the ions follow a strain or a field, and directions in which it slides are pinned. That can leave one cell's modulus a fifth too high. The moduli are Voigt's averages, an upper bound. Neighbours are counted within 0.4 Å of the sum of their covalent radii but not across four-membered rings, and their means are over the atoms. The mean bond length averages each kind of bond's median. The formation energy is from the elements' crystals and molecules, whose runs had their own cutoff and k-meshes, with no correction. The electrons' responses are plain r²SCAN's. The spectrum is of independent electrons on a finer mesh, with the empty bands raised by HSE06's shift. Tauc's line is fitted where α is 100,000 to 400,000 per cm. The index is at 1550 nm, from that spectrum alone. The index leaves out the defects' absorption, below the Tauc gap or under 0.25 eV in r²SCAN. A nearly gapless cell's index can be a fifth from the others'.", "check_against_measurements": {"summary": "Against measurements on chalcogenide films and glasses, this method's mean error, and its root-mean-square error in a change, were: density 3% low and 4% (32 cases, and 1 with no value); Young's modulus 14% low and 20% (32 cases); index 7% high and 11% (18 cases); dielectric constant κ 4% high and 24% (8 cases, and 2 with no value); Tauc gap 22% low and 29% (27 cases). Over amorphous materials of all sorts, they were 1% high and 2% for 50 bond lengths, and 1% high and 13% for 53 coordination numbers. Between like materials the Tauc gap did no better than predicting no change. There were too few cases to judge dielectric constant κ. No formation energy or thermal conductivity was compared.", "properties": {"density": {"bar": "met", "least_change_taken_as_resolved": "10%"}, "Young's modulus": {"bar": "missed, with an error in a change of 20%, against a bar of 13% and 44% for predicting no change", "least_change_taken_as_resolved": "22%"}, "refractive index": {"bar": "missed, with an error in a change of 11%, against a bar of 3.5% and 22% for predicting no change", "least_change_taken_as_resolved": "13%"}, "mean bond length": {"bar": "missed, with an error in a change of 2.7% among films, against a bar of 2% and 22% for predicting no change", "least_change_taken_as_resolved": "4%"}, "mean coordination number": {"bar": "missed, with an error in a change of 13% (15% among films), against a bar of 10% and 69% for predicting no change", "least_change_taken_as_resolved": "17%"}}, "failed": {"Tauc gap, between like materials": "an error in a change of 29%, against a bar of 9% and 24% for predicting no change"}}, "atoms_in_the_cell": {"Ge": 27, "S": 35, "Te": 38}, "density_g_per_cm3": 4.224, "youngs_modulus_gpa": 18.374, "mean_coordination": 2.58, "mean_bond_length_angstrom": 2.443, "formation_energy_ev_per_atom": -0.125, "bulk_modulus_gpa": 12.818, "shear_modulus_gpa": 7.285, "failures": [], "structure_from_the_learned_potential": {"cubic_cell_side_angstrom": 14.61, "positions_angstrom": {"Ge": [[3.752, 3.387, 4.725], [6.608, 5.456, 2.905], [0.655, 12.274, 8.836], [3.656, 10.58, 9.352], [8.478, 2.569, 7.072], [13.377, 8.206, 4.627], [8.994, 1.793, 10.429], [1.65, 11.376, 12.04], [0.145, 9.213, 14.028], [6.274, 11.757, 7.072], [4.741, 6.968, 9.43], [8.055, 11.018, 10.663], [7.706, 13.754, 12.754], [5.27, 3.85, 14.269], [2.77, 10.938, 0.823], [12.163, 6.195, 5.439], [7.185, 4.563, 9.328], [0.045, 14.359, 6.111], [1.78, 5.445, 10.51], [13.382, 4.481, 11.893], [10.127, 6.38, 2.197], [7.805, 6.178, 14.034], [13.43, 5.951, 8.706], [11.302, 0.92, 7.577], [12.972, 11.096, 6.47], [3.898, 3.78, 8.375], [8.369, 14.279, 5.38]], "S": [[4.171, 2.336, 6.703], [4.571, 12.364, 8.417], [10.643, 2.996, 7.152], [5.397, 3.414, 9.981], [9.161, 4.866, 0.595], [6.938, 6.728, 9.746], [1.824, 12.424, 14.006], [13.071, 11.975, 8.528], [8.077, 1.839, 5.009], [0.294, 9.616, 11.826], [1.684, 13.654, 7.439], [4.842, 8.962, 8.454], [3.572, 6.596, 11.264], [7.801, 1.137, 8.658], [0.864, 5.055, 12.487], [9.084, 4.047, 10.397], [6.601, 4.798, 12.772], [14.375, 9.365, 6.273], [8.015, 1.381, 12.443], [3.783, 10.869, 11.552], [13.694, 12.672, 5.011], [13.059, 4.015, 9.756], [0.654, 6.99, 9.387], [1.983, 3.455, 9.465], [13.738, 5.175, 6.659], [6.535, 13.923, 6.592], [1.557, 10.249, 8.719], [10.382, 13.858, 6.36], [0.884, 13.134, 10.878], [7.331, 4.45, 7.112], [13.487, 1.3, 7.181], [2.265, 8.9, 0.057], [3.84, 5.894, 7.699], [7.224, 13.089, 10.689], [8.554, 5.77, 3.902]], "Te": [[11.855, 9.831, 3.275], [5.374, 10.982, 0.938], [1.614, 2.477, 0.973], [4.807, 5.769, 4.698], [6.798, 3.019, 1.76], [10.505, 10.97, 11.48], [13.648, 13.483, 0.948], [5.643, 10.932, 4.648], [8.29, 9.048, 1.861], [5.911, 7.284, 1.05], [12.83, 2.118, 12.896], [6.676, 9.561, 12.335], [4.663, 1.632, 2.963], [13.47, 2.947, 0.827], [1.829, 1.529, 12.988], [1.141, 3.417, 4.283], [12.032, 6.635, 12.5], [3.575, 5.469, 0.629], [2.773, 8.893, 3.964], [11.22, 0.498, 10.182], [11.539, 7.721, 8.906], [10.62, 10.385, 5.693], [10.053, 6.542, 6.938], [12.0, 4.63, 3.442], [1.597, 11.229, 3.132], [9.859, 12.614, 13.725], [5.545, 13.65, 14.373], [1.228, 0.669, 3.973], [13.437, 7.102, 0.231], [9.043, 8.212, 12.923], [11.759, 13.842, 2.861], [9.46, 0.16, 1.526], [8.244, 10.418, 8.147], [0.714, 7.12, 3.25], [7.356, 8.723, 4.437], [12.911, 10.856, 0.283], [4.571, 1.666, 12.946], [7.928, 13.06, 3.136]]}}, "structure_relaxed_by_dft": {"cubic_cell_side_angstrom": 14.609, "positions_angstrom": {"Ge": [[3.709, 3.276, 4.673], [6.543, 5.45, 2.852], [0.691, 12.148, 8.764], [3.729, 10.584, 9.347], [8.472, 2.59, 7.07], [13.356, 8.109, 4.567], [8.946, 1.799, 10.428], [1.679, 11.338, 12.015], [0.185, 9.21, 14.075], [6.324, 11.834, 7.103], [4.838, 7.021, 9.437], [8.119, 11.07, 10.726], [7.675, 13.852, 12.805], [5.16, 3.882, 14.166], [2.795, 11.057, 0.821], [12.172, 6.08, 5.369], [7.235, 4.61, 9.329], [14.557, 14.24, 6.1], [1.82, 5.517, 10.469], [13.462, 4.532, 11.896], [10.084, 6.288, 2.243], [7.791, 6.194, 14.014], [13.455, 5.899, 8.67], [11.22, 0.82, 7.623], [12.885, 10.951, 6.487], [3.965, 3.857, 8.318], [8.311, 14.341, 5.345]], "S": [[4.181, 2.335, 6.693], [4.646, 12.42, 8.499], [10.661, 2.932, 7.214], [5.424, 3.481, 9.97], [9.062, 4.806, 0.607], [7.034, 6.77, 9.8], [1.819, 12.466, 13.947], [13.097, 11.804, 8.556], [8.078, 1.911, 4.985], [0.319, 9.559, 11.858], [1.676, 13.509, 7.311], [5.046, 9.034, 8.498], [3.602, 6.678, 11.237], [7.75, 1.144, 8.638], [0.946, 5.141, 12.473], [9.121, 4.05, 10.392], [6.589, 4.816, 12.735], [14.245, 9.17, 6.352], [7.934, 1.479, 12.441], [3.803, 10.764, 11.563], [13.603, 12.527, 5.018], [13.152, 3.976, 9.769], [0.659, 7.02, 9.323], [2.035, 3.545, 9.391], [13.764, 5.092, 6.624], [6.444, 14.003, 6.514], [1.671, 10.152, 8.643], [10.34, 13.848, 6.27], [0.959, 13.062, 10.783], [7.324, 4.484, 7.103], [13.457, 1.003, 7.476], [2.322, 8.981, 0.115], [3.998, 5.983, 7.659], [7.216, 13.112, 10.761], [8.428, 5.756, 3.942]], "Te": [[11.934, 9.855, 3.255], [5.387, 11.142, 0.977], [1.711, 2.347, 1.012], [4.621, 5.703, 4.503], [6.7, 3.014, 1.688], [10.539, 11.069, 11.635], [13.622, 13.536, 0.929], [5.704, 10.977, 4.704], [8.28, 8.997, 1.992], [5.913, 7.329, 1.025], [12.875, 2.239, 13.011], [6.759, 9.596, 12.41], [4.662, 1.521, 2.956], [13.568, 3.11, 0.921], [1.737, 1.543, 12.942], [1.101, 3.306, 4.234], [12.077, 6.653, 12.524], [3.535, 5.578, 0.464], [2.75, 9.067, 4.022], [11.11, 0.422, 10.226], [11.531, 7.613, 8.961], [10.534, 10.256, 5.64], [10.117, 6.44, 6.938], [11.703, 4.313, 3.568], [1.573, 11.375, 3.107], [9.835, 12.786, 13.835], [5.464, 13.801, 14.331], [1.044, 0.56, 3.895], [13.537, 7.052, 0.256], [9.115, 8.221, 12.966], [11.725, 13.798, 2.876], [9.481, 0.308, 1.613], [8.434, 10.672, 8.163], [0.814, 7.206, 3.218], [7.224, 8.609, 4.525], [12.932, 10.897, 0.226], [4.5, 1.722, 12.799], [7.907, 13.127, 3.088]]}}, "run_times": ["melt and quench on a learned NEP in LAMMPS, and an anneal on PET-MAD-S 1.6, 6 runs (100 atoms): 1,091 to 1,186 s each on 4 vCPUs (AMD EPYC).", "r²SCAN+rVV10 relaxation in VASP, 6 runs (100 atoms): 667 to 1,399 s each on 16 vCPUs (AMD EPYC, Intel Xeon).", "r²SCAN response to a field in VASP, 4 runs (100 atoms): 1,172 to 3,529 s each on 16 vCPUs (AMD EPYC, Intel Xeon).", "r²SCAN+rVV10 force constants in VASP, 4 runs (100 atoms): 523 to 760 s each on 16 vCPUs (AMD EPYC, Intel Xeon).", "r²SCAN+rVV10 elastic constants in VASP, 6 runs (100 atoms): 725 to 2,017 s each on 16 vCPUs (AMD EPYC, Intel Xeon).", "HSE06 levels in VASP, 4 runs (100 atoms): 158 to 250 s each on 16 vCPUs (AMD EPYC, Intel Xeon).", "r²SCAN optical spectrum in VASP, 4 runs (100 atoms): 525 to 1,304 s each on 16 vCPUs (AMD EPYC, Intel Xeon)."]}